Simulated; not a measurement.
{"formula": "CrI2Cl", "space_group": "C2/m", "property": "orbital make-up of the electronic states", "method": {"name": "r²SCAN+U+rVV10 (U = 1 eV on Cr), with Löwdin's projections of the states", "program": "our DFT code", "known_error": "In our tests on eleven compounds of Cr to Ni, VASP's U, which acts on other orbitals than our DFT code's, gave the d states 1 to 9 points more of the valence edge, in one made the lowest empty state another band's, and moved the d states' centre up by up to 0.4 eV and the anion's p down by up to 0.6 in the five where those were compared, while another choice of orbitals often changes a share by 10 to 60% of itself."}, "notes": ["Our DFT code projects the states on free atoms' orbitals, made orthogonal by Löwdin's method, and our own script averages over energy, so counts and shares are approximate.", "A shell's centre is the mean energy of the middle 80% of its filled states, over all its element's atoms, and its marks are the means around their 10% and 90% points. Its count includes its share of the bonds, so a formally empty shell has one too.", "Energies are from the valence-band top, and states are counted down to −17 eV. A shell may have gaps between its marks, so its centre is a mean and needn't be a level. Weight in a distant band can pull a mark far out, and the centre too.", "The U lowers the filled states of the shell that it acts on and raises the empty ones, so these figures depend on its size.", "The shares of the highest filled and the lowest empty state are means over any states that are degenerate with them. Those within 0.3 eV can differ, since a flatter band nearby can outweigh that state.", "The rest of the states lies in shells that aren't named, such as most elements' outer s, or in no orbital, as between the atoms. Most metals' empty p shells aren't projected on, so their neighbours' counts and shares take in part of that weight.", "These states are calculated without spin–orbit coupling, which would split I 5p.", "The remaining notes are on the crystal's structure and ground state.", "In our tests on five chlorides and bromides, the gap in r²SCAN with a U was up to 1.5 eV too narrow.", "r²SCAN+U+rVV10 can choose the wrong magnetic order, or give one to a crystal that really has none."], "caution": "The crystal's structure or ground state is in some doubt; see the notes after the results.", "structure": {"cell": {"a": 6.819, "b": 11.196, "c": 6.928, "beta": 107.95}, "sites": [["Cr", "4g", 0, 0.157, 0], ["I", "8j", 0.2471, 0.3258, 0.2375], ["Cl", "4i", 0.1933, 0, 0.2036]], "relaxed_in": "r²SCAN+U+rVV10 (U = 1 eV on Cr)", "starting_structure": "a calculated one from the Open Quantum Materials Database"}, "values": {"filled_shells": {"Cr 3d": {"electrons_per_atom": 4.6, "centre_eV": -2.78, "lower_mark_eV": -4.8, "upper_mark_eV": -1.4}, "I 5p": {"electrons_per_atom": 5.2, "centre_eV": -2.14, "lower_mark_eV": -4.0, "upper_mark_eV": -0.6}, "Cl 3p": {"electrons_per_atom": 5.4, "centre_eV": -3.57, "lower_mark_eV": -4.9, "upper_mark_eV": -1.7}}, "shares_within_0.3_eV_of_the_valence_band_top_percent": {"I 5p": 91, "Cr 3d": 5, "Cl 3p": 3, "the rest": 1}, "shares_within_0.3_eV_of_the_conduction_band_bottom_percent": {"Cr 3d": 53, "I 5p": 33, "Cl 3p": 8, "the rest": 5}, "shares_of_the_highest_filled_state_percent": {"I 5p": 93, "Cl 3p": 4, "Cr 3d": 2}, "shares_of_the_lowest_empty_state_percent": {"Cr 3d": 57, "I 5p": 31, "Cl 3p": 5, "the rest": 7}, "other_spins_edge_below_the_valence_band_top_eV": 0.13, "other_spins_edge_above_the_conduction_band_bottom_eV": 1.47, "top_and_bottom_have_opposite_spins": false}, "ground_state": {"method": "r²SCAN+U+rVV10", "program": "our DFT code", "energy_above_hull_meV_per_atom": 21, "magnetic_order": "ferromagnetic", "kind_of_order_is_decided_in_this_method": false}, "notes_on_the_results": {"notes": ["The remaining notes are on the crystal's structure and ground state.", "The magnetic order is undecided, since the lowest states are too close to rank with confidence.", "The gap depends on the order: in r²SCAN+U+rVV10 and on the same k-points, another state, with opposed spins and no net moment, has a gap that is 0.23 eV wider."]}, "run_times": {"this_property": ["Our DFT code, r²SCAN+U+rVV10 single point with density of states (8 atoms, 100 k-points, 900-point k-mesh for the density of states, spin-polarised): 37 s on 16 vCPUs (AMD EPYC)."]}}